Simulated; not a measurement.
{"formula": "Cr5Si3", "space_group": "I4/mcm", "property": "surface energy and work function", "of": {"face": "(1 0 0)", "termination": "Cr, with Si at 1.02 Å beneath it as cut"}, "method": {"name": "r²SCAN on a slab", "program": "dft"}, "notes": ["The cut isn't flat, but goes round some atoms.", "The cut breaks 37.8 Cr–Si (2.41 to 2.46 Å) and 28.4 Cr–Cr (3.01 to 3.07 Å) bonds per nm², for the two new faces together.", "The slab is bare and stoichiometric. A learned potential (PET-OMat) chose its cut and starting positions, from which r²SCAN relaxed it.", "The remaining notes are on the crystal's structure and ground state.", "A real form can lie above another if it is made at high pressure or temperature. DFT can also misrank two forms, as r²SCAN puts rutile above anatase, and hcp Co above bcc.", "r²SCAN puts the magnetic metals Cr, Fe and Co too low in energy beside many of their compounds, so one that has been made can seem unstable, most of all where that element is among its competing phases.", "r²SCAN can give a metal moments that are too large, or that the real one lacks, and can choose the wrong order."], "caution": "Some of these results are doubtful; see the notes after them.", "values": {"surface_energy_J_per_m2": null, "work_function_eV": null}, "structure": {"cell": {"a": 9.171, "c": 4.637}, "sites": [["Cr", "4b", 0, 0.5, 0.25], ["Cr", "16k", 0.078, 0.2262, 0], ["Si", "4a", 0, 0, 0.25], ["Si", "8h", 0.1647, 0.6647, 0]], "relaxed_in": "r²SCAN", "starting_structure": "a measured one from the Crystallography Open Database", "slab": {"atoms": 48, "thickness_A": 13.8, "surface_cell": {"a": 4.64, "b": 9.12, "gamma": 90.0}}}, "ground_state": {"method": "r²SCAN", "program": "dft", "energy_above_hull_meV_per_atom": 26, "magnetic_order": "antiferromagnetic"}, "notes_on_the_results": {"notes": ["The slab, or the cell that it's set against, may not have kept the crystal's state of spins and orbitals. So its figures are unreliable, and none is given as a value.", "The remaining notes are on the crystal's structure and ground state.", "The crystal lies 26 meV per atom above another structure of this formula, one built by analogy with a form of Mn₅Si₃, in space group P6_3/mcm.", "In its magnetic order, a distortion strains the crystal by up to 0.6% and shifts atoms by up to 0.04 Å, which is averaged out in the structure that is given."], "on_the_method": {"known_error": "None applies, since it gives no value."}}, "run_times": {"this_property": ["The learned potential PET-OMat, first guess at the structure, which DFT may not use (16 atoms): 8 s on 4 vCPUs (AMD EPYC).", "The learned potential PET-OMat, screening and relaxations of candidate slabs, 3 runs (at most 96 atoms): from 69 s (1 face) to 2.5 min (12 faces) on 16 vCPUs, summing to 5.0 min.", "r²SCAN relaxation in a fixed cell, with its SCF unconverged (48 atoms, 32 k-points, spin-polarised, cell with vacuum): 14 min on 16 vCPUs (AMD EPYC).", "r²SCAN relaxation in a fixed cell (48 atoms, 32 k-points, spin-polarised, cell with vacuum, 8 steps): 62 min on 32 vCPUs (AMD EPYC).", "r²SCAN relaxation in a fixed cell, 3 runs (spin-polarised, cell with vacuum): from 24 min (32 atoms, 64 k-points, 7 steps) to 63 min (48 atoms, 36 k-points, 11 steps) on 16 vCPUs, summing to 2.1 h.", "r²SCAN single point, 8 runs (spin-polarised): from 2.7 min (16 atoms, 1,024 k-points) to 2.6 h (64 atoms, 48 k-points, cell with vacuum) on 16 vCPUs, summing to 3.7 h.", "Together these used 131 vCPU-hours.", "These runs were for 4 cuts of its faces together."]}}